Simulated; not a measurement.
{"material": "amorphous Si₀.₈Mg₀.₂O₁.₈ on GaN", "family": "amorphous insulators on GaN and silicon carbide", "design": {"channel": "GaN", "host": "Si", "guest": "Mg", "share": 0.2, "nitrogen": 0}, "what": "band alignment of amorphous Si₀.₈Mg₀.₂O₁.₈ on GaN(0001)", "method": "The line-up is the mean of 10 stacks in r²SCAN, and the insulator's edges are the median of 6 vibrating cells in dielectric-dependent PBE0. All were quenched with the learned potential PET-MAD. The channel's edges are HSE06's, with spin–orbit coupling. The code is our DFT code, but for the channel's lattice and spin–orbit shift and the permittivity, which are VASP's. The interfaces are abrupt, with no interlayer. A stack has a gap if r²SCAN gives it over 0.3 eV at its one k-point. The others are averaged in, and the barriers are unsound if they are the majority. The optical permittivity is from r²SCAN in VASP.", "check_against_measurements": {"summary": "Barriers for holes were compared with 18 photoemission values from three groups, mostly of simple oxides on GaN. A change of insulator within one group's values was 0.63 eV off, against 1.03 eV for predicting no change, but among the metal oxides alone it was hardly better than predicting no change. Barriers for electrons failed the same check (1.6 eV off, no better than no change), and oxynitrides, the interface's own dipole and the other properties are unchecked.", "properties": {"barrier for holes": {"bar": "missed, with an error in a change of 0.63 eV, where 0.5 was allowed and predicting no change gives 1.03", "least_change_taken_as_resolved": "0.65 eV"}}, "failed": {"barrier for electrons": "an error in a change of 1.63 eV, against a bar of 0.50 and 1.60 for predicting no change"}}, "known_limit": "Against 12 measured cases on GaN and SiC, ten of this method's conduction edges were within about 0.8 eV, as often high as low. MgO's was about 3 eV too low, and that of an oxide of Al and Ti 1.5 eV too high. So a change in the barrier for electrons between insulators was no better than predicting none.", "caveats": ["By our own rule, a cell is partly crystallised if its cations' strongest Bragg peak is over half a perfect crystal's. Glassy ones have 0.15 to 0.4 of it, and some lie between.", "The hybrid's gaps of these glasses can miss those of real films by about 2 eV either way. Silica's is 9.9 eV against a measured 8.9 (Afanas'ev and Stesmans, 2000), and MgO's barriers on GaN are 2.3 eV for holes and 0.1 for electrons, against a measured 1.2 and 2.8 (Supardan and colleagues, 2019)."], "against_photoemission": "This very pair wasn't compared. In the check's SiO₂ on GaN, the barrier for holes is within 0.1 eV of the median of 2 series of measurements (whose values span 1.2 eV). This design may miss by another amount.", "percent_of_stacks_with_a_gap": 90.0, "channel_gap_ev": 3.154, "values": {"electron_barrier_ev": 3.749, "hole_barrier_ev": 1.803, "insulator_gap_ev": 8.707, "density_g_cm3": 2.245, "optical_permittivity": 2.16}, "standard_errors_of_sampling": {"electron_barrier_ev": 0.209, "hole_barrier_ev": 0.204, "insulator_gap_ev": 0.058, "density_g_cm3": 0.041, "optical_permittivity": 0.025}, "partly_crystallised_but_counted_with_the_rest": {"stacks": "0 of 10", "cells_of_the_glass": "0 of 6"}, "definitions": "The barrier for holes is the channel's valence edge less the insulator's, and that for electrons is the insulator's conduction edge less the channel's. By our own rule, the glass's valence edge passes over one filled level for every 20 anions, which in oxides usually puts it 0.2 to 0.7 eV under the highest, and with nitrogen can put it further. Its conduction edge passes over up to as many empty levels that are spread over fewer than ten atoms.", "run_times": ["r²SCAN and HSE06 on the channel's crystal in our DFT code (4 atoms): 11 s on 16 vCPUs (Intel Xeon).", "melt, quench and vibrations of the glass with PET-MAD, 6 runs (112 atoms): 4,597 to 8,632 s each on 4 vCPUs (AMD EPYC).", "r²SCAN relaxation of the glass in our DFT code, 6 runs (112 atoms): 106 to 1,488 s each on 16 vCPUs (AMD EPYC, Intel Xeon).", "levels of the glass in our DFT code, once with HSE06 and twice with dielectric-dependent PBE0, 6 runs (112 atoms): 199 to 477 s each on 16 vCPUs (AMD EPYC, Intel Xeon).", "melt and quench of the insulator on the channel with PET-MAD, 10 runs (303 atoms): 813 to 2,478 s each on 16 vCPUs (AMD EPYC, Intel Xeon).", "r²SCAN relaxation of the stack in our DFT code, 10 runs (393 atoms): 374 to 812 s each on 16 vCPUs (AMD EPYC, Intel Xeon)."]}